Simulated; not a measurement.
{"formula": "Bi2Te3", "space_group": "C2/m", "property": "point defect", "of": {"defect": "Mg on Bi's site", "site": ["Bi", "4i", 0.2319, 0, 0.6937]}, "method": {"name": "HSE06 supercell at one k-point, with the atoms held where r²SCAN+rVV10 left them after a search in PBEsol, and corrected for its size", "program": "VASP 6.6.1, with our DFT code for the band gap and the permittivities, and pydefect 0.10.1 for the correction", "known_error": "Only two deep acceptors' levels were checked, which were 0.06 and 0.13 eV deeper than measured."}, "notes": ["Charges from +1 to −1 were calculated, in a supercell of 50 atoms whose images lie 10.2 Å apart. There, at one mean-value k-point, away from Γ, VASP relaxed eight defect structures with PBEsol, and then, with r²SCAN+rVV10, the best at each charge that the defect held. A relaxation stops, often at its first step in the second functional, once it is predicted to gain under 4 meV more in the first or 8 meV in the second, and that gain is counted. One that runs out of steps may have up to 50 meV left. The size correction (after Kumagai and Oba) uses a static permittivity of 20 to 104 by axis, from our DFT code's perturbation theory with r²SCAN. That functional gives this crystal a direct gap of only 0.52 eV, so the permittivity is a rough one, from a coarse k-mesh that avoids the points of high symmetry. Of two sites it is on the one that is lowest at a charge of −1, by 0.07 eV in PBEsol. Its other charges were started only there, and on another site its levels may differ.", "The remaining notes are on the crystal's structure and ground state.", "Without spin–orbit coupling, the gap in r²SCAN+rVV10 of a compound of Pb, Bi or Po can be far wider than the real one, as it is in PbTe and Bi₂Te₃.", "With spin–orbit coupling a gap in r²SCAN+rVV10 is usually too narrow, so it needn't be nearer the real one than the gap without."], "caution": "Some of these results are doubtful; see the notes after them.", "structure": {"cell": {"a": 15.743, "b": 4.322, "c": 10.221, "beta": 94.42}, "sites": [["Bi", "4i", 0.0225, 0, 0.2891], ["Bi", "4i", 0.2319, 0, 0.6937], ["Te", "4i", 0.1737, 0, 0.1364], ["Te", "4i", 0.3641, 0, 0.5049], ["Te", "4i", 0.4288, 0, 0.1387]], "relaxed_in": "r²SCAN+rVV10", "starting_structure": "a calculated one from the Materials Cloud three-dimensional crystals database, as copied in the data set Massive Atomic Diversity"}, "values": {"host_band_gap_eV": 0.54, "stable_charges": [1, -1], "further_charges_may_be_stable": true, "transition_levels": [{"charges": "+1/-1", "above_valence_band_eV": 0.45, "below_conduction_band_eV": 0.09}]}, "ground_state": {"method": "r²SCAN+rVV10", "program": "our DFT code", "energy_above_hull_meV_per_atom": 66, "magnetic_order": "none"}, "notes_on_the_results": {"notes": ["VASP then ran HSE06 on three of the defect's structures and on the perfect cell, with the atoms held. Those are the states that were stable in r²SCAN or might become so, and the hybrid hasn't tested any other charge. The valence-band top is the perfect cell's highest level, moved by r²SCAN's step from its k-point to the true top, and the gap of 0.5 eV is HSE06's by our DFT code. Spin–orbit coupling is left out, and may narrow that gap by up to about 1 eV.", "As the Fermi level rises through the gap, the defect's charge goes from +1 to −1. (+1/−1) lies 0.45 eV above the valence-band top and 0.09 eV below the conduction-band bottom. It takes more than one electron at once, but there the charge 0 lies 0.08 eV higher by a hydrogen-like estimate, so near that a negative U isn't shown.", "Counting from the valence-band top, the study from r²SCAN+rVV10's energies, in the same gap, has (+1/−1) at 0.42 eV.", "At a charge of −1, it has 5 Te at 2.80 to 3.01 Å, where Bi had 5 Te at 2.95 to 3.26 Å, and lies 0.4 Å off the site. At a charge of +1, it has 5 Te at 2.90 to 2.98 Å, where Bi had 5 Te at 2.95 to 3.26 Å, and lies 0.7 Å off the site.", "Places off the site weren't searched at a charge of −1, and so small an ion may lie lower at one. Only the nearest neighbours are listed, so longer bonds may be left out.", "The level (+1/−1) lies so near the conduction-band bottom that the charge −1 may not be stable.", "The remaining notes are on the crystal's structure and ground state.", "The crystal lies 66 meV per atom above another structure of this formula, a measured one (COD 9012064) in space group R-3m."]}, "run_times": {"this_property": ["Our DFT code, r²SCAN single point, 2 runs (10 atoms): 9 s (36 k-points) and 16 s (120 k-points) on 4 vCPUs (AMD EPYC).", "Our DFT code, r²SCAN single point with band energies, 3 runs (10 atoms, 81 k-points): from 9 s (bands at 47 k-points) to 14 s (bands at 132 k-points) on 16 vCPUs, summing to 35 s.", "Our DFT code, r²SCAN single point with band energies, 2 runs (10 atoms): 14 s (60 k-points, bands at 4 k-points) and 16 s (81 k-points, bands at 20 k-points) on 4 vCPUs (AMD EPYC).", "Our DFT code, HSE06 single point with band energies (10 atoms, 60 k-points, bands at 8 k-points): 5.0 min on 16 vCPUs (Intel Xeon).", "Our DFT code, r²SCAN DFPT permittivity and Born charges with their ground state (10 atoms, 30 k-points): 2.4 min on 16 vCPUs (AMD EPYC).", "Our DFT code, r²SCAN DFPT Γ-point phonons with their ground state (10 atoms, 30 k-points): 7.5 min on 16 vCPUs (AMD EPYC).", "pydefect, finite-size charge corrections, 9 runs: 2 to 3 s each on 4 vCPUs, summing to 24 s.", "Its runs, timed or not, include those on the perfect crystal, and the semilocal search for the defect's structures."]}}